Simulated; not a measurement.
{"formula": "RbBaScSi3O9", "space_group": "P2_1/c", "property": "point defect", "of": {"defect": "Ba vacancy"}, "method": {"name": "r²SCAN supercell at one k-point, searched from several starting structures in PBEsol, corrected for its size, and set against HSE06's band edges", "program": "VASP 6.6.1, with our DFT code for the band edges and the permittivity, and pydefect 0.10.1 for the correction", "known_error": "This sort of defect wasn't checked systematically, but donors' levels deeper than 0.1 eV were 0.4 eV from measured ones on average, and anion vacancies' 0.6 eV, and localised holes were up to 0.8 eV too deep; formation energies were 0.5 eV off for Schottky and Frenkel pairs, nearly all in halides, and a like calculation of neutral oxygen vacancies was 0.8 eV off."}, "notes": ["Charges from +2 to −2 were calculated, in a supercell of 120 atoms whose images lie 12.4 Å apart. There, at one mean-value k-point, away from Γ, VASP relaxed 46 defect structures with PBEsol, and then, with r²SCAN, the best at each charge that the defect held. A relaxation stops, often at its first step in the second functional, once it is predicted to gain under 4 meV more in the first or 8 meV in the second, and that gain is counted. One that runs out of steps may have up to 50 meV left. The size correction (after Kumagai and Oba) uses a static permittivity of 8.5 to 10.1 by axis.", "The remaining notes are on the crystal's structure and ground state.", "The gap in r²SCAN is typically 20 to 30% too narrow, by our tests."], "caution": "Some of these results are doubtful; see the notes after them.", "structure": {"cell": {"a": 6.97, "b": 10.226, "c": 13.758, "beta": 120.36}, "sites": [["Rb", "4e", 0.1648, 0.0537, 0.4207], ["Ba", "4e", 0.1711, 0.0588, 0.9122], ["Sc", "4e", 0.4777, 0.5039, 0.7343], ["Si", "4e", 0.1155, 0.2482, 0.6229], ["Si", "4e", 0.2503, 0.7465, 0.816], ["Si", "4e", 0.3698, 0.7357, 0.058], ["O", "4e", 0.0092, 0.2478, 0.2067], ["O", "4e", 0.0998, 0.7149, 0.0048], ["O", "4e", 0.1939, 0.1072, 0.1107], ["O", "4e", 0.2408, 0.6297, 0.7364], ["O", "4e", 0.2793, 0.1275, 0.6536], ["O", "4e", 0.3014, 0.6069, 0.295], ["O", "4e", 0.4097, 0.706, 0.9498], ["O", "4e", 0.44, 0.6132, 0.5899], ["O", "4e", 0.4945, 0.1252, 0.352]], "relaxed_in": "r²SCAN", "starting_structure": "a measured one from the Crystallography Open Database"}, "values": {"host_band_gap_eV": 6.5, "stable_charges": [0, -1, -2], "further_charges_may_be_stable": true, "transition_levels": [{"charges": "0/-1", "above_valence_band_eV": null, "below_conduction_band_eV": null}, {"charges": "-1/-2", "above_valence_band_eV": 2.04, "below_conduction_band_eV": 4.46, "kind": "hole localised at the defect"}], "formation_energy_with_fermi_level_at_valence_band_top_eV": {"0": null, "-1": 4.54, "-2": 6.58}, "formation_energy_with_fermi_level_in_mid_gap_eV": 0.08, "growth_for_these_energies": {"favours_the_defect": "most", "chemical_potentials_from_elements_at_0_K_eV": {"Ba": -6.37}, "in_equilibrium_with": ["O₂ gas at 1000 K and 1 bar", "solid Rb₂Si₄O₉ (structure by analogy)", "solid Sc₂Si₂O₇ from the Materials Project"]}, "opposite_growth": {"chemical_potentials_from_elements_at_0_K_eV": {"Ba": -2.27}, "in_equilibrium_with": ["elemental Si", "solid RbBaScSi₂O₇ from our own calculations", "solid BaSiO₃ from the Materials Project"], "adds_to_formation_energy_eV": 4.1}, "unpaired_electrons": {"-1": 1, "-2": 0}, "capture_of_a_carrier": {"charge_before": -1, "captures": "electron", "zero_phonon_line_eV": 4.46, "relaxation_energy_eV": 1.37, "mean_phonon_energy_meV": 77, "huang_rhys_factor": 17.8, "classical_barrier_to_nonradiative_capture_eV": 1.74, "emission_peak_if_radiative_eV": 3.09, "emission_width_at_300_K_eV": 0.8}}, "ground_state": {"method": "r²SCAN", "program": "our DFT code", "energy_above_hull_meV_per_atom": 0, "magnetic_order": "none"}, "notes_on_the_results": {"notes": ["Aligned by the mean electrostatic potential, HSE06's valence-band top lies 0.80 eV below r²SCAN's, and its conduction-band bottom 0.24 eV above r²SCAN's, whose gap is 5.46 eV with the supercell's settings. Unless it is said below, a deep level stays put while those edges move, so its depth changes by that edge's shift.", "The level (0/−1) isn't given: a further hole may well be held like the one before it, but this method can't show how deeply. At the level (−1/−2) the hole is localised on a single O (one with 1 Rb, 1 Sc and 1 Si neighbours). Its energy is taken from the orbital that it empties, in the distorted cell with that orbital filled, since r²SCAN would spread it out, and moves with the valence-band top from r²SCAN to HSE06. It isn't known whether the defect can turn positive.", "At a charge of −2, its 7 nearest O (at first 2.65 to 3.16 Å away) move by up to 0.3 Å outwards. At a charge of −1 the defect has the localised hole. 77% of its orbital is on one O, with 16% in all on two more O nearby. The first O's bond to Si, of 1.58 Å, lengthens by 0.07 Å, its bond to Sc, of 2.03 Å, lengthens by 0.18 Å, and its bond to Rb, of 2.94 Å, lengthens by 0.11 Å.", "At a charge of 0 it or the atoms near it can rearrange, but the best such structure that was found misses being stable by 0.45 eV where it comes nearest: one O atom nearby moves 1.1 Å, and then has 1 O at 1.51 Å and 1 Si at 1.70 Å, while 2 other O atoms move 0.6 to 0.9 Å.", "At a charge of −1 the defect can capture an electron from the conduction-band bottom, which frees 4.46 eV. The atoms then move, by 3.5 amu^½ Å in mass-weighted distance, and give 1.37 eV to phonons, so the emission peaks at 3.09 eV. Of that relaxation, 0.35 eV is the correction for the cell's size, mostly for the ions' polarisation beyond it. The motion and its forces are only those within the cell. By the forces that set off that motion, the phonons' mean energy is 77 meV, and so the Huang–Rhys factor is 18. That makes the band 0.76 eV wide at half its height in the cold, and 0.80 eV at 300 K. The two states' parabolas cross 1.7 eV up, which is the classical barrier to capture without light. Any error in HSE06's gap passes into these energies. Stiff modes rule the phonons' mean energy, so the Huang–Rhys factor is a lower bound. The electron is taken from its band's edge, though by this method it first traps itself in this crystal, by 0.37 eV, which would lower the zero-phonon line by as much. In our tests in GaN, this method's emission peaks were 0.15 to 0.9 eV too low.", "At a charge of 0 at least one starting structure didn't settle, or rearranged the whole cell, and is left out. At a charge of 0 or above, the vacancy's holes can bond the anions around it in many ways. So further starting structures brought those anions together, or moved one towards the empty site. The most promising new structures, if any, were also relaxed in r²SCAN, and count where it finds them clearly lower. A still lower one isn't ruled out.", "These further numbers aren't settled. A state at a charge of +1 isn't counted, since this method can't put a further, loosely held hole on the same footing as the trapped first one. If it is counted, then by r²SCAN's own states, at +2, +1, 0, −1 and −2, without the trapped one, (+1/0) lies 0.17 eV above the valence-band top, (0/−2) lies 0.92 eV above the valence-band top and the metastable (0/−1) lies 1.19 eV above the valence-band top. A carrier in a wide orbital is counted from its band edge there, and moves with it from r²SCAN to HSE06. The energy of so spread a hole depends on the cell. At its one k-point, the perfect crystal's highest filled level lies 0.01 eV below the valence-band top.", "With the Fermi level at the valence-band top, Rb on Ba's site and a distant vacancy of Rb together cost 1.4 eV less, so there this vacancy may turn into such a pair. By this method a hole also traps itself in the perfect crystal, by 1.05 eV, so no more than the rest of its depth binds it to the defect.", "These numbers aren't settled, and are only for information. With the Fermi level at the valence-band top, the formation energy came out at 4.29 eV or less at a charge of 0. A bound isn't a run's energy, but that of the next charge with a weakly bound carrier added.", "O₂ is taken as no richer than at 1000 K and 1 bar, and all else is at 0 K. With the Fermi level less than 3.21 eV below the conduction-band bottom its energy is below zero, so it would form until it had pushed the Fermi level back.", "Only the nearest neighbours are listed, so longer bonds may be left out. HSE06 often makes so wide a gap too narrow, by a few tenths of an eV or, in the widest, by over 2 eV, so levels may lie further from one edge or both than is given, and one just inside the true gap may be missed. The edges' error also passes into the formation energies of charged states, and of those with a shallow or localised carrier."]}, "run_times": {"this_property": ["Our DFT code, r²SCAN single point (60 atoms, 12 k-points): 15 s on 16 vCPUs (Intel Xeon).", "Our DFT code, HSE06 single point with band energies (60 atoms, 8 k-points, bands at 1 k-point): 5.2 min on 32 vCPUs (Intel Xeon).", "Our DFT code, r²SCAN single point with band energies (60 atoms, 36 k-points, bands at 4 k-points): 16 s on 16 vCPUs (AMD EPYC).", "Our DFT code, r²SCAN DFPT Γ-point phonons, permittivity and Born charges with their ground state (60 atoms, 12 k-points, further k-points of its own for the field's response): 4.9 min on 16 vCPUs (Intel Xeon).", "pydefect, finite-size charge corrections, 48 runs: 2 to 4 s each on 4 vCPUs, summing to 1.8 min.", "Its runs, timed or not, include those on the perfect crystal, and any on an element, but not those behind its hull of competing phases."]}}